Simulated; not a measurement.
{"property": "adsorption energy", "adsorbate": "C2H4", "adsorbate_name": "ethylene", "adsorbate_formula": "C2H4", "surface": "α-cristobalite SiO₂(101) with 4.9 single silanols per nm²", "series": ["Adsorption of the C2 hydrocarbons on α-cristobalite SiO₂(101) with 4.9 single silanols per nm², changing the order of the C–C bond", "Adsorption of C2H4 on hydroxylated crystalline oxides, changing the oxide", "Adsorption of C2H4 on hydroxylated SiO₂, changing its form and face", "Adsorption of C2H4 on the metals, nitrides and oxides that meet in selective deposition, changing the surface", "Adsorption of C2H4 on α-cristobalite SiO₂(101), changing how the surface is ended"], "definition": "The energy of the slab with one adsorbate, less those of the relaxed clean slab and the free adsorbate, so that a negative one means binding. It has no zero-point, thermal or spin–orbit term.", "method": "Plane-wave PAW DFT, with a dipole correction and Gaussian smearing of 0.01 eV, extrapolated to none. r²SCAN+rVV10 relaxed the slabs at a cutoff of 570 eV with the Γ point. rev-vdW-DF2, RPBE-D3, HSE06-D3 and ωB97M-V are self-consistent single points on those structures, at 510 eV (570 for ωB97M-V). D3 is the dftd3 library's, with zero damping for RPBE and Becke–Johnson damping for HSE06. The free adsorbate is in a box, at Γ. The DFT code's cutoffs are the middle of a smooth edge, and its single points have its search for lower electronic states. The slab's runs have no spin, and that with the adsorbate was tested for a magnetic state.", "slab": "The slab was cut from the bulk crystal, with two sheets of tetrahedra. Its lowest layers are held at the bulk's places, and their cut bonds are capped with H. Its top was annealed with the learned potential PET-MAD-S 1.6, and r²SCAN+rVV10 then chose among several forms. Its cell has 64 O, 32 Si and 16 H, and one adsorbate on one side, which is 0.61 per nm².", "search": "The learned potential PET-MAD with D3 proposed poses from 80 starts and 48 further moves. DFT took a few steps in 10 trials, and went on to relax 4. The search was for the whole molecule, and didn't look for its reactions, whose products may lie much lower. Starts were put in contact, so a barrier may lie between the gas and a structure here.", "known_errors": "Against 14 measured energies of small molecules on hydroxylated silica, r²SCAN+rVV10 failed our check. It missed them by 0.51 eV on average (95% of their mean), mostly binding too strongly, and changes between like cases by 0.30 eV (326%). The other methods' errors in the energies were 83% in rev-vdW-DF2, 78% in RPBE-D3, 101% in HSE06-D3 and 93% in ωB97M-V. All but one of those cases set a powder against the best site of a small patch of glass, which has deep hollows and strained Si. They leave out additions across a Si–O bond, by a rule made after the first results. On quartz, the one crystal, r²SCAN+rVV10's error was 5%. In 76 adsorptions of molecules on silicon and, less often, its oxide and nitride, mostly weak ones, the mean differences from our values corrected to CCSD(T) were 8% (0.05 eV) for r²SCAN+rVV10, 10% for rev-vdW-DF2, 12% for ωB97M-V, 15% for RPBE-D3 and 17% for HSE06-D3. In 70 random cases, two searches that were at least as thorough as this one differed by over 0.05 eV in five (by up to 1.2 eV, or about 50%), and in a sixth only one of them found a minimum with the molecule whole. So a lower structure is missed in a few per cent or more. In 25 cases, 1.3 to 2 times the area moved the energy by 0.02 eV on average (1%), and 0.19 at most. In 27 cases on nine crystalline faces, a slab half as thick again moved it by 0.01 eV on average (1%) and 0.08 at most, but on rutile TiO₂(110) the thickness moved it by up to 0.3 eV (12%).", "adsorption_energy_eV": {"r²SCAN+rVV10": -0.34, "rev-vdW-DF2": -0.3, "RPBE-D3": -0.33, "HSE06-D3": -0.38, "ωB97M-V": -0.34}, "agreement": "The 5 functionals agree on the sign. They span 0.08 eV, or 24% of r²SCAN+rVV10's value.", "in_r²SCAN+rVV10": {"geometry": {"about": "A bond here is a distance within 0.4 Å of the sum of two covalent radii, or 0.3 Å with H.", "binding": "No atom of it is within bonding distance of the surface, and it has no ordinary hydrogen bond.", "pair_that_comes_nearest_to_a_bond_ang": {"adsorbate C to surface H": 2.38}, "height_of_its_lowest_C_over_the_outermost_O_ang": 1.04, "its_most_changed_bonds_free_and_adsorbed_ang": {"C–C": [[1.325, 1.329]], "C–H": [[1.083, 1.085], [1.083, 1.084], [1.084, 1.085], [1.084, 1.084]]}, "largest_move_in_the_slab_but_for_H_ang": {"O": 0.36}, "shortest_distance_to_its_periodic_images_ang": 10.28}, "parts_of_the_energy_eV": {"straining_the_slab": 0.06, "straining_the_adsorbate": 0.0, "joining_the_two_in_those_shapes": -0.4}, "rVV10's_term_within_the_whole_eV": -0.14, "bader_charges_e": {"net_on_the_adsorbate's_atoms": 0.03}, "dipole_of_the_free_adsorbate_debye": 0.0, "shift_of_the_vacuum_level_on_adsorption_eV": -0.16, "vibrations": {"about": "Harmonic and unscaled. The slab is fixed. Modes against the surface are rough, and those under 100 cm⁻¹ aren't listed.", "free_per_cm": [3224, 3194, 3133, 3119, 1683, 1470, 1380, 1245, 1078, 973, 967, 831], "adsorbed_per_cm": [3220, 3193, 3125, 3115, 1669, 1466, 1373, 1242, 1087, 1004, 985, 828, 176, 105], "change_of_zero_point_energy_on_adsorption_eV": 0.04}, "structure": {"about": "In Å, from the slab's nearest atom, with z along the outward normal.", "cell_ang": [[12.857, 0.0, 0.0], [-2.052, 12.692, 0.0], [0.0, 0.0, 29.0]], "adsorbate": ["C -0.39 -1.99 1.25", "C -1.57 -1.75 0.68", "H 0.35 -2.61 0.77", "H -0.15 -1.59 2.23", "H -2.33 -1.15 1.16", "H -1.82 -2.15 -0.30"], "nearest_atoms_of_the_slab": ["H 0.00 0.00 0.00", "O -2.62 -4.03 -2.18", "O -3.75 -0.73 -1.72", "O -1.27 -0.60 -2.59", "O -0.04 -3.92 -1.72", "Si -1.31 -4.91 -1.81", "O 1.09 -1.54 -2.22", "O 0.33 0.54 -0.73", "Si -2.73 0.05 -2.71", "Si 0.24 -0.17 -2.19", "O -1.67 -5.61 -0.39", "H -5.11 -3.39 -0.32", "Si 0.99 -3.10 -2.67", "O -5.34 -2.46 -0.39", "Si -5.03 -1.72 -1.80"]}}, "orbital_levels_from_the_vacuum_eV": {"about": "A thin slab's edges differ from a thick crystal's, and may be those of either face. An empty level within 1.2 eV of the vacuum is left out.", "r²SCAN+rVV10": {"clean_slab_over_the_whole_zone": {"highest_filled": -8.31, "lowest_empty": -1.59}, "free_adsorbate": {"highest_filled": -6.95}, "with_the_adsorbate_on_the_mesh": {"highest_filled": -7.51, "lowest_empty": -1.43, "shares_of_those_on_the_adsorbate": [0.91, 0.35]}}, "HSE06": {"clean_slab_over_the_whole_zone": {"highest_filled": -9.17, "lowest_empty": -1.4}, "free_adsorbate": {"highest_filled": -7.51}, "with_the_adsorbate_on_the_mesh": {"highest_filled": -8.04, "lowest_empty": -1.23, "shares_of_those_on_the_adsorbate": [0.91, 0.09]}}}, "runs_below": "They are those on the slab with its adsorbate, and any that ran out of memory. The references' had like inputs, and are left out with their warnings. The first steps were stopped after six on purpose, which the DFT code can call a failure.", "run_times": ["search for poses with the learned potential PET-MAD-S 1.6.0 and D3 (118 atoms): 1,808 s on 16 vCPUs (AMD EPYC).", "r²SCAN+rVV10 first steps from several poses in the DFT code, 3 runs (118 atoms): 179 to 345 s each on 8 vCPUs (AMD EPYC).", "r²SCAN+rVV10 relaxation, 4 runs (118 atoms): 39 to 314 s each on 8 vCPUs (AMD EPYC).", "r²SCAN+rVV10 forces at displaced structures, for vibrations, in the DFT code (118 atoms): 1,092 s on 8 vCPUs (AMD EPYC).", "r²SCAN+rVV10 single point, 2 runs (118 atoms): 282 to 336 s each on 8 vCPUs (AMD EPYC).", "rev-vdW-DF2 and RPBE single points (118 atoms): 42 s on 8 vCPUs (AMD EPYC).", "HSE06 single point (118 atoms): 17 s on one H200.", "ωB97M-V single point (118 atoms): 18 s on one H200."]}